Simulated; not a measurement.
{"material": "amorphous Si₀.₈Al₀.₂O₁.₉ on monolayer MoSe₂", "family": "amorphous insulators on monolayer channels", "design": {"channel": "MoSe2", "host": "Si", "guest": "Al", "share": 0.2, "nitrogen": 0}, "what": "one periodic stack of amorphous Si₀.₈Al₀.₂O₁.₉ and monolayer MoSe₂, with two interfaces", "formula": "Al10Mo12H8O99Se24Si40", "method": "A stack is periodic, with one perfect trigonal prismatic sheet of 12 formula units between the two faces of a film of the insulator. The film was melted and quenched alone by the learned potential PET-MAD, with every mass set to 25 u, and four hydrogens on each face, which extra anions balance (two H₂O in an oxide). Restraints kept it within 21 Å, the anions apart, and each hydrogen on an anion near its face. That potential, with D3's dispersion, laid the sheet on the film and set the stack's height. Then r²SCAN+rVV10 relaxed its atoms for up to about eight steps at Γ, and r²SCAN at one other k-point lined up the sheet and the film's middle by the potentials at their atoms. The insulator's edges are medians over 6 cells of the glass alone, which PET-MAD quenched and r²SCAN relaxed. They are from PBE0 with 1/ε∞ of exact exchange, in one snapshot of PET-MAD's zero-point and 300 K vibrations. The sheet is cut from the 2H crystal, as r²SCAN+rVV10 relaxes that. Its edges are the free sheet's in HSE06, each moved as spin–orbit coupling moves r²SCAN's. The code is our DFT code, but for the crystal, the spin–orbit shifts and the glass's ε∞, which are VASP's.", "check_against_measurements": {"summary": "This method failed its check, against 20 barriers for holes by photoemission on MoS₂ and WS₂ of one or more layers. A change of insulator was 1.31 eV off (root mean square), where 0.5 was allowed and predicting no change gives 1.28. The values were 1.0 eV off, and the worst, one each of TiO₂ and ZnO, 2.5 eV. Three changes of channel on silica were 0.95 eV off, against 0.57. Six conduction edges by internal photoemission were from 0.4 eV too low to 1.4 eV too high. These figures are from before hydrogen was tethered to the anions in the melt. The channel's gap, which the barrier for electrons subtracts, is unchecked, as are the density, the permittivity and the bonds.", "properties": {}}, "caveats": ["The barriers rest on the dipoles of the film's faces, which the potential and the assumed amount of hydrogen set, and the standard errors leave that out. The potential feels no long-range field, and nothing keeps a film unpolarised. So a stack's barriers are for the film's middle, between faces whose own can differ by 2 eV. An insulator that is grown on a sheet may meet it quite differently, and its screening of the sheet's gap isn't included.", "A stack has a gap if r²SCAN gives it over 0.3 eV at its one k-point. The others are averaged in, and the mean is unsound if they are the majority.", "By our own rule, a cell is partly crystallised if its cations' strongest Bragg peak is over half a perfect crystal's. Glassy ones have 0.15 to 0.4 of it, and some lie between.", "The hybrid's gaps of these glasses can miss those of real films by about 2 eV either way. Silica's is 9.9 eV against a measured 8.9 (Afanas'ev and Stesmans, 2000).", "The quick quench leaves defects in some films, such as molecules of water, or silicon with under four anions."], "this_stack": {"electron_barrier_ev": 2.33, "hole_barrier_ev": 4.848, "r2scan_gap_at_one_k_point_ev": 2.001}, "mean_of_all_stacks": {"electron_barrier_ev": 2.297, "hole_barrier_ev": 4.881, "percent_with_a_gap": 100.0}, "partly_crystallised": false, "strongest_bragg_peak_of_the_cations": 0.179, "closest_pair_across_without_hydrogen": {"atoms": "Se–O", "angstrom": 2.91}, "hydrogens_on_no_anion": 0, "oxygens_with_two_or_more_hydrogens": 0, "silicons_with_under_four_anions": 0, "quench_ps": 13.8, "structure_from_learned_potential": {"lattice_angstrom": [[11.46, 0.0, 0.0], [-5.73, 9.924, 0.0], [0.0, 0.0, 28.71]], "sites_fractional": [["Mo", 0.154, 0.6371, 0.061], ["Se", 0.8215, 0.3051, 0.0036], ["Se", 0.8213, 0.3048, 0.1186], ["Mo", 0.3208, 0.971, 0.061], ["Se", 0.9882, 0.6375, 0.0031], ["Se", 0.9877, 0.638, 0.1185], ["Mo", 0.1545, 0.1378, 0.0607], ["Se", 0.8216, 0.8049, 0.0033], ["Se", 0.8224, 0.8037, 0.1184], ["Mo", 0.3197, 0.4699, 0.0604], ["Se", 0.987, 0.1374, 0.0034], ["Se", 0.9887, 0.1385, 0.1188], ["Mo", 0.4867, 0.8031, 0.0618], ["Se", 0.1538, 0.4712, 0.0031], ["Se", 0.1545, 0.4708, 0.1185], ["Mo", 0.4879, 0.3046, 0.0606], ["Se", 0.155, 0.9714, 0.0031], ["Se", 0.1542, 0.9715, 0.1183], ["Mo", 0.655, 0.6375, 0.0609], ["Se", 0.3209, 0.3038, 0.0028], ["Se", 0.3209, 0.3045, 0.1181], ["Mo", 0.8222, 0.9709, 0.0616], ["Se", 0.4879, 0.6382, 0.0034], ["Se", 0.4861, 0.6346, 0.118], ["Mo", 0.6547, 0.1384, 0.0609], ["Se", 0.3213, 0.8042, 0.0037], ["Se", 0.3202, 0.8042, 0.1189], ["Mo", 0.8217, 0.4717, 0.0609], ["Se", 0.4875, 0.1367, 0.0033], ["Se", 0.488, 0.1385, 0.1184], ["Mo", 0.9886, 0.8043, 0.0606], ["Se", 0.6553, 0.4717, 0.003], ["Se", 0.6543, 0.4711, 0.1185], ["Mo", 0.9882, 0.3049, 0.061], ["Se", 0.6537, 0.9683, 0.0052], ["Se", 0.655, 0.9729, 0.1185], ["Si", 0.5196, 0.9573, 0.4992], ["O", 0.3119, 0.0125, 0.8157], ["O", 0.1086, 0.686, 0.4947], ["O", 0.0774, 0.2629, 0.4555], ["O", 0.4705, 0.2637, 0.5663], ["O", 0.8006, 0.2178, 0.5269], ["Si", 0.6963, 0.0078, 0.4077], ["Si", 0.6485, 0.1517, 0.8729], ["Si", 0.4401, 0.9948, 0.8006], ["Si", 0.9955, 0.2281, 0.2905], ["O", 0.261, 0.5752, 0.7548], ["Al", 0.9443, 0.9333, 0.3037], ["O", 0.9408, 0.1517, 0.8688], ["O", 0.7366, 0.4792, 0.7552], ["O", 0.0243, 0.0099, 0.4365], ["O", 0.6096, 0.8438, 0.6342], ["O", 0.105, 0.6118, 0.6352], ["Si", 0.1563, 0.1636, 0.7183], ["O", 0.2316, 0.8306, 0.3172], ["Si", 0.9858, 0.7055, 0.5217], ["O", 0.8739, 0.8294, 0.3522], ["O", 0.8143, 0.1006, 0.5977], ["O", 0.6628, 0.482, 0.4305], ["O", 0.3818, 0.8415, 0.7818], ["O", 0.6499, 0.8047, 0.199], ["Si", 0.5074, 0.2394, 0.3273], ["O", 0.5589, 0.3614, 0.6488], ["O", 0.3404, 0.401, 0.4633], ["O", 0.6444, 0.2058, 0.6013], ["O", 0.5284, 0.0181, 0.8474], ["Si", 0.6866, 0.7673, 0.2501], ["O", 0.7887, 0.1329, 0.7525], ["O", 0.1477, 0.3523, 0.2994], ["O", 0.2735, 0.1851, 0.4166], ["O", 0.3949, 0.5584, 0.3163], ["O", 0.1762, 0.8718, 0.6407], ["O", 0.6693, 0.8654, 0.3828], ["Al", 0.2384, 0.8123, 0.4564], ["O", 0.6447, 0.2491, 0.3088], ["O", 0.1547, 0.7807, 0.8865], ["O", 0.9513, 0.6087, 0.5665], ["O", 0.7489, 0.7354, 0.4353], ["O", 0.5964, 0.9231, 0.5414], ["O", 0.6966, 0.0984, 0.9176], ["O", 0.902, 0.3706, 0.6047], ["Si", 0.2298, 0.7649, 0.6442], ["O", 0.2283, 0.4276, 0.3862], ["Si", 0.7898, 0.2228, 0.5859], ["Al", 0.4919, 0.7918, 0.5897], ["Si", 0.0947, 0.5339, 0.4987], ["Si", 0.7235, 0.6091, 0.4675], ["Si", 0.3218, 0.2525, 0.4673], ["Si", 0.2288, 0.9677, 0.3198], ["Si", 0.1718, 0.009, 0.8078], ["O", 0.4941, 0.5217, 0.7755], ["O", 0.5924, 0.9807, 0.449], ["O", 0.3743, 0.0976, 0.3125], ["O", 0.415, 0.7909, 0.3583], ["O", 0.0008, 0.1263, 0.7113], ["Si", 0.6616, 0.1367, 0.7283], ["O", 0.8766, 0.8838, 0.8637], ["O", 0.1202, 0.0761, 0.8469], ["Si", 0.0553, 0.7123, 0.8425], ["O", 0.1483, 0.9782, 0.3636], ["O", 0.5392, 0.108, 0.7643], ["Al", 0.522, 0.7406, 0.338], ["Si", 0.0134, 0.5246, 0.5928], ["O", 0.899, 0.6589, 0.8578], ["Si", 0.5221, 0.2341, 0.6169], ["O", 0.9943, 0.3968, 0.894], ["O", 0.5186, 0.0948, 0.5136], ["O", 0.6109, 0.644, 0.3551], ["O", 0.2072, 0.1127, 0.6758], ["O", 0.2035, 0.5272, 0.466], ["Si", 0.23, 0.0323, 0.6343], ["O", 0.3497, 0.794, 0.6087], ["Si", 0.2108, 0.4044, 0.4412], ["Si", 0.9619, 0.0387, 0.8434], ["Si", 0.5422, 0.2419, 0.5233], ["O", 0.6854, 0.0937, 0.3659], ["Al", 0.6553, 0.575, 0.7538], ["O", 0.1108, 0.9526, 0.2806], ["O", 0.1694, 0.0743, 0.76], ["O", 0.9786, 0.2148, 0.2339], ["O", 0.1082, 0.5089, 0.5526], ["Al", 0.0733, 0.4994, 0.7725], ["O", 0.68, 0.5877, 0.6016], ["O", 0.8112, 0.5193, 0.6665], ["O", 0.6107, 0.816, 0.2875], ["O", 0.8392, 0.0759, 0.4343], ["O", 0.9452, 0.0533, 0.5172], ["Si", 0.7409, 0.7683, 0.3818], ["O", 0.6829, 0.0635, 0.2716], ["O", 0.0933, 0.6288, 0.8094], ["O", 0.2424, 0.3219, 0.7285], ["O", 0.0495, 0.8426, 0.8111], ["O", 0.4948, 0.6521, 0.5684], ["Al", 0.3462, 0.4756, 0.7513], ["O", 0.868, 0.6351, 0.4838], ["O", 0.226, 0.1583, 0.5066], ["Si", 0.6391, 0.6622, 0.5619], ["O", 0.3704, 0.8379, 0.4919], ["O", 0.7553, 0.9132, 0.7134], ["O", 0.7092, 0.2749, 0.4425], ["Si", 0.1641, 0.0242, 0.4174], ["O", 0.91, 0.0173, 0.7905], ["Si", 0.7959, 0.3246, 0.4913], ["O", 0.8477, 0.8519, 0.2556], ["O", 0.7611, 0.8177, 0.5576], ["O", 0.2194, 0.9502, 0.4494], ["O", 0.184, 0.5854, 0.3302], ["Si", 0.2562, 0.7345, 0.3538], ["O", 0.3942, 0.0967, 0.6338], ["O", 0.8875, 0.2667, 0.3133], ["Si", 0.615, 0.8786, 0.6875], ["Si", 0.8114, 0.4424, 0.7155], ["O", 0.9457, 0.4356, 0.478], ["Al", 0.5328, 0.5253, 0.3064], ["Si", 0.7253, 0.1667, 0.3147], ["O", 0.48, 0.2711, 0.4727], ["O", 0.5932, 0.2497, 0.8906], ["Si", 0.9393, 0.29, 0.8508], ["Si", 0.6738, 0.5236, 0.6525], ["O", 0.9771, 0.0936, 0.3146], ["O", 0.1952, 0.731, 0.4037], ["Si", 0.2353, 0.4777, 0.3327], ["O", 0.7804, 0.2401, 0.8409], ["O", 0.2672, 0.7647, 0.6992], ["Si", 0.8632, 0.0477, 0.7408], ["Al", 0.7805, 0.9763, 0.5559], ["Si", 0.9726, 0.1026, 0.4614], ["O", 0.0402, 0.8594, 0.5275], ["Si", 0.6023, 0.3228, 0.4285], ["O", 0.1555, 0.0568, 0.5921], ["O", 0.6377, 0.595, 0.6934], ["O", 0.0348, 0.3585, 0.8069], ["Si", 0.3518, 0.7398, 0.7382], ["O", 0.6234, 0.6073, 0.2578], ["O", 0.5207, 0.244, 0.3842], ["O", 0.4895, 0.7553, 0.7172], ["O", 0.9608, 0.4739, 0.7293], ["Al", 0.0927, 0.0268, 0.5374], ["O", 0.5954, 0.0103, 0.6926], ["O", 0.4901, 0.3619, 0.3115], ["Si", 0.871, 0.767, 0.8295], ["O", 0.6975, 0.3657, 0.5197], ["O", 0.767, 0.7161, 0.7893], ["O", 0.6296, 0.5867, 0.5114], ["O", 0.7181, 0.2793, 0.7037], ["H", 0.6511, 0.967, 0.2779], ["H", 0.5694, 0.8109, 0.2], ["H", 0.1011, 0.9087, 0.251], ["H", 0.8876, 0.1508, 0.2247], ["H", 0.5143, 0.2098, 0.91], ["H", 0.9378, 0.374, 0.9212], ["H", 0.2371, 0.7778, 0.8862], ["H", 0.7614, 0.0704, 0.911]]}, "structure_after_r2scan": {"lattice_angstrom": [[11.46, 0.0, 0.0], [-5.73, 9.924, 0.0], [0.0, 0.0, 28.71]], "sites_fractional": [["Mo", 0.155, 0.6124, 0.0599], ["Se", 0.8235, 0.2821, 0.0022], ["Se", 0.8217, 0.2793, 0.1177], ["Mo", 0.322, 0.9462, 0.0596], ["Se", 0.9886, 0.6125, 0.0019], ["Se", 0.989, 0.6133, 0.1179], ["Mo", 0.1552, 0.1127, 0.0597], ["Se", 0.8221, 0.7793, 0.0019], ["Se", 0.823, 0.7792, 0.1179], ["Mo", 0.3212, 0.4451, 0.0595], ["Se", 0.988, 0.1124, 0.0019], ["Se", 0.989, 0.1127, 0.1178], ["Mo", 0.4879, 0.7785, 0.0602], ["Se", 0.1551, 0.4459, 0.0019], ["Se", 0.1553, 0.4457, 0.1178], ["Mo", 0.4886, 0.2796, 0.0595], ["Se", 0.155, 0.9461, 0.0017], ["Se", 0.1555, 0.9462, 0.1175], ["Mo", 0.6558, 0.613, 0.06], ["Se", 0.3216, 0.2789, 0.0015], ["Se", 0.3219, 0.279, 0.1175], ["Mo", 0.8224, 0.9454, 0.0602], ["Se", 0.4888, 0.6127, 0.002], ["Se", 0.4868, 0.6101, 0.1173], ["Mo", 0.6556, 0.1139, 0.059], ["Se", 0.3219, 0.7787, 0.002], ["Se", 0.3215, 0.7796, 0.1179], ["Mo", 0.8223, 0.4471, 0.0602], ["Se", 0.4882, 0.1127, 0.0015], ["Se", 0.4891, 0.1131, 0.1173], ["Mo", 0.9889, 0.7793, 0.0596], ["Se", 0.656, 0.447, 0.002], ["Se", 0.6548, 0.4459, 0.1179], ["Mo", 0.9889, 0.2795, 0.06], ["Se", 0.6545, 0.9433, 0.003], ["Se", 0.656, 0.9494, 0.1169], ["Si", 0.5193, 0.9664, 0.5], ["O", 0.3145, 0.0174, 0.8133], ["O", 0.1074, 0.6944, 0.4947], ["O", 0.0758, 0.2707, 0.4566], ["O", 0.4723, 0.2747, 0.5669], ["O", 0.8014, 0.2278, 0.5274], ["Si", 0.6953, 0.016, 0.4086], ["Si", 0.6513, 0.1536, 0.8729], ["Si", 0.443, 0.9991, 0.7999], ["Si", 0.9932, 0.2346, 0.2907], ["O", 0.2631, 0.5788, 0.755], ["Al", 0.9406, 0.9404, 0.3039], ["O", 0.9531, 0.1617, 0.8685], ["O", 0.738, 0.4864, 0.7543], ["O", 0.0236, 0.0182, 0.4372], ["O", 0.6131, 0.8514, 0.6333], ["O", 0.1046, 0.6228, 0.6351], ["Si", 0.1555, 0.1637, 0.7191], ["O", 0.2277, 0.8366, 0.3184], ["Si", 0.9841, 0.713, 0.5214], ["O", 0.8708, 0.8364, 0.3526], ["O", 0.8154, 0.1092, 0.5979], ["O", 0.6604, 0.4885, 0.4306], ["O", 0.3852, 0.8453, 0.7816], ["O", 0.6468, 0.7944, 0.1983], ["Si", 0.5045, 0.2441, 0.3285], ["O", 0.5596, 0.3704, 0.6496], ["O", 0.3395, 0.4084, 0.4642], ["O", 0.6468, 0.2165, 0.6016], ["O", 0.5313, 0.0224, 0.8463], ["Si", 0.6854, 0.7695, 0.2506], ["O", 0.7919, 0.1411, 0.7508], ["O", 0.1453, 0.3583, 0.3007], ["O", 0.2725, 0.1935, 0.4171], ["O", 0.3926, 0.5645, 0.3171], ["O", 0.1804, 0.8834, 0.6442], ["O", 0.6681, 0.874, 0.3836], ["Al", 0.2385, 0.8216, 0.4573], ["O", 0.6414, 0.2542, 0.3095], ["O", 0.1552, 0.7835, 0.887], ["O", 0.9492, 0.6157, 0.5662], ["O", 0.7471, 0.7433, 0.4361], ["O", 0.597, 0.9322, 0.5418], ["O", 0.693, 0.0954, 0.9177], ["O", 0.904, 0.3796, 0.6052], ["Si", 0.2308, 0.7737, 0.6456], ["O", 0.227, 0.4343, 0.3871], ["Si", 0.7917, 0.2321, 0.5864], ["Al", 0.4919, 0.7998, 0.59], ["Si", 0.0941, 0.5427, 0.4989], ["Si", 0.7216, 0.6158, 0.4676], ["Si", 0.3211, 0.26, 0.468], ["Si", 0.2248, 0.9738, 0.3204], ["Si", 0.1719, 0.0075, 0.8056], ["O", 0.4968, 0.5291, 0.7755], ["O", 0.5895, 0.9888, 0.4494], ["O", 0.3714, 0.1026, 0.3134], ["O", 0.4147, 0.7992, 0.3579], ["O", 0.0015, 0.1289, 0.7102], ["Si", 0.6636, 0.1433, 0.7272], ["O", 0.8834, 0.8918, 0.8635], ["O", 0.1259, 0.083, 0.8429], ["Si", 0.0547, 0.7123, 0.8438], ["O", 0.1454, 0.9851, 0.3643], ["O", 0.5408, 0.1122, 0.7631], ["Al", 0.5198, 0.7467, 0.3377], ["Si", 0.0131, 0.5339, 0.593], ["O", 0.8976, 0.6601, 0.8581], ["Si", 0.5245, 0.2443, 0.6173], ["O", 0.9993, 0.407, 0.8919], ["O", 0.5193, 0.1043, 0.5145], ["O", 0.6069, 0.6507, 0.357], ["O", 0.2188, 0.1352, 0.6744], ["O", 0.2035, 0.5354, 0.4668], ["Si", 0.2344, 0.0431, 0.6352], ["O", 0.351, 0.803, 0.61], ["Si", 0.2097, 0.4116, 0.4422], ["Si", 0.9675, 0.0461, 0.8426], ["Si", 0.5428, 0.2516, 0.5239], ["O", 0.687, 0.1038, 0.367], ["Al", 0.6586, 0.5839, 0.754], ["O", 0.108, 0.9605, 0.2814], ["O", 0.157, 0.0547, 0.7553], ["O", 0.9824, 0.2219, 0.2343], ["O", 0.1083, 0.5187, 0.5528], ["Al", 0.0728, 0.5033, 0.7724], ["O", 0.6793, 0.5951, 0.6016], ["O", 0.8126, 0.5262, 0.6657], ["O", 0.6096, 0.8203, 0.2874], ["O", 0.8371, 0.0827, 0.4359], ["O", 0.9452, 0.0612, 0.5181], ["Si", 0.7383, 0.7762, 0.3825], ["O", 0.6806, 0.0684, 0.2729], ["O", 0.0934, 0.6307, 0.8099], ["O", 0.2399, 0.3168, 0.7367], ["O", 0.0507, 0.8429, 0.8122], ["O", 0.4936, 0.6597, 0.5683], ["Al", 0.3434, 0.4754, 0.7552], ["O", 0.8666, 0.642, 0.4835], ["O", 0.2256, 0.1653, 0.5072], ["Si", 0.6374, 0.6687, 0.5619], ["O", 0.369, 0.8475, 0.4938], ["O", 0.7557, 0.9186, 0.7134], ["O", 0.7087, 0.2827, 0.4432], ["Si", 0.1632, 0.0325, 0.4179], ["O", 0.9093, 0.0237, 0.7904], ["Si", 0.7957, 0.3335, 0.4917], ["O", 0.8462, 0.8603, 0.2556], ["O", 0.7596, 0.8239, 0.5568], ["O", 0.2207, 0.9598, 0.4496], ["O", 0.1823, 0.592, 0.3316], ["Si", 0.2555, 0.742, 0.3546], ["O", 0.398, 0.1047, 0.6333], ["O", 0.8855, 0.275, 0.3127], ["Si", 0.6169, 0.8851, 0.6869], ["Si", 0.8129, 0.4493, 0.7148], ["O", 0.9454, 0.4444, 0.4781], ["Al", 0.5307, 0.5304, 0.3088], ["Si", 0.7239, 0.1734, 0.3152], ["O", 0.4791, 0.2783, 0.4734], ["O", 0.6021, 0.2565, 0.89], ["Si", 0.9436, 0.2945, 0.8505], ["Si", 0.6756, 0.5325, 0.6528], ["O", 0.9727, 0.1002, 0.3158], ["O", 0.1977, 0.7396, 0.405], ["Si", 0.2333, 0.4841, 0.3336], ["O", 0.7837, 0.2391, 0.8408], ["O", 0.2659, 0.7666, 0.7002], ["Si", 0.8645, 0.0536, 0.7405], ["Al", 0.7799, 0.9829, 0.5568], ["Si", 0.9715, 0.1103, 0.4624], ["O", 0.0384, 0.8669, 0.527], ["Si", 0.6009, 0.3293, 0.429], ["O", 0.1564, 0.06, 0.5925], ["O", 0.6432, 0.6064, 0.6936], ["O", 0.036, 0.3619, 0.8055], ["Si", 0.3538, 0.7432, 0.7382], ["O", 0.6266, 0.6115, 0.2614], ["O", 0.5182, 0.2473, 0.3853], ["O", 0.4907, 0.7612, 0.7158], ["O", 0.9626, 0.481, 0.7284], ["Al", 0.0925, 0.0342, 0.5381], ["O", 0.5984, 0.0175, 0.6911], ["O", 0.4861, 0.3667, 0.3138], ["Si", 0.8733, 0.7711, 0.8305], ["O", 0.6979, 0.3755, 0.5199], ["O", 0.7696, 0.723, 0.79], ["O", 0.6273, 0.5918, 0.5116], ["O", 0.7188, 0.2863, 0.7027], ["H", 0.648, 0.9714, 0.2781], ["H", 0.5525, 0.7634, 0.1939], ["H", 0.1041, 0.9296, 0.2498], ["H", 0.8954, 0.1563, 0.2224], ["H", 0.5197, 0.2213, 0.9074], ["H", 0.9482, 0.3843, 0.9203], ["H", 0.2219, 0.7587, 0.8941], ["H", 0.7167, 0.0271, 0.9123]]}, "definitions": "The barrier for holes is the channel's valence edge less the insulator's, and that for electrons is the insulator's conduction edge less the channel's. By our own rule, the glass's valence edge passes over one filled level for every 20 anions, which in oxides usually puts it 0.2 to 0.7 eV under the highest, and with nitrogen can put it further. Its conduction edge passes over up to as many empty levels that are spread over fewer than ten atoms.", "run_times": ["r²SCAN and HSE06 on the channel in our DFT code, 2 runs (3 to 12 atoms): 10 to 58 s each on 16 vCPUs (AMD EPYC).", "melt, quench and vibrations of the glass with PET-MAD, 6 runs (116 atoms): 2,184 to 2,346 s each on 4 vCPUs (AMD EPYC).", "r²SCAN relaxation of the glass in our DFT code, 6 runs (116 atoms): 107 to 225 s each on 16 vCPUs (AMD EPYC, Intel Xeon).", "levels of the glass in our DFT code, once with HSE06 and twice with dielectric-dependent PBE0, 6 runs (116 atoms): 189 to 423 s each on 16 vCPUs (AMD EPYC).", "melt and quench of the film with PET-MAD, 16 runs (157 atoms): 2,177 to 3,056 s each on 4 vCPUs (AMD EPYC).", "relaxation of the sheet on the film with PET-MAD and D3, 16 runs (193 atoms): 630 to 1,792 s each on 4 vCPUs (AMD EPYC).", "r²SCAN+rVV10 relaxation of the stack in our DFT code, 16 runs (193 atoms): 75 to 249 s each on 16 vCPUs (AMD EPYC, Intel Xeon)."]}